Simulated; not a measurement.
{"formula": "HoCoC", "space_group": "P4_2/mmc", "property": "magnetic moments under pressure", "method": {"name": "r²SCAN, from cells of slightly less and more volume with the shape and atoms relaxed, at 0 K", "program": "our DFT code", "known_error": "In our tests of r²SCAN on three strongly magnetic metals, the net moment's fall with pressure was within 12% of the measured one in two of them, but three times too small in YFe₂, and in 29 crystals whose d ln m/d ln V was 1 or more, another meta-GGA found no magnetic order in half, and typically differed by a factor of two in the rest; none of those tests used our PAW files with 4f in the core."}, "notes": ["The remaining notes are on the crystal's structure and ground state.", "Ho is calculated as trivalent, with its 4f electrons held in the core, so their moment and levels are left out. Its PAW file is pslibrary's, regenerated with an added f projector that was set by agreement with VASP.", "r²SCAN can give a metal moments that are too large, or that the real one lacks, and can choose the wrong order."], "structure": {"cell": {"a": 3.619, "c": 6.843}, "sites": [["Ho", "2e", 0, 0, 0.25], ["Co", "2b", 0.5, 0.5, 0], ["C", "2c", 0, 0.5, 0]], "relaxed_in": "r²SCAN", "starting_structure": "a calculated one from the Materials Project"}, "values": {"log_moment_slope_with_log_volume": 1.28, "hydrostatic_bulk_modulus_GPa": 139}, "ground_state": {"method": "r²SCAN", "program": "our DFT code", "energy_above_hull_meV_per_atom": 0, "magnetic_order_without_4f_moments": "antiferromagnetic"}, "notes_on_the_results": {"notes": ["With 2% less and more volume (steps of 0.02 in ln V), and the shape and atoms relaxed, in the same magnetic order, the pressure changes by +2.88 and −2.66 GPa, which is a bulk modulus of 139 GPa. Each 1% of volume changes a by 0.28% and c by 0.45%.", "The integral of the spin density's size, which is 0.58 μB per atom, changes by −2.61% when squeezed and by +2.52% when stretched, so d ln m/d ln V is 1.28."]}, "run_times": {"this_property": ["Our DFT code, r²SCAN relaxation in a fixed cell, 5 runs (24 atoms, 245 k-points, spin-polarised): from 31 s (1 step) to 50 s (3 steps) on 16 vCPUs (AMD EPYC), summing to 3.3 min."]}}